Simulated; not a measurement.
{"fragment": "MoOCl4", "formula": "MoOCl4", "covered_by": "NH*, 12 in the cell, or 10.8 a nm²", "face": "Mo(321)", "about": "Part of a network of reactions for the thermal atomic layer deposition of Mo on itself. The slab was cut from the crystal at rev-vdW-DF2's lattice (a = 3.149 Å), and is 8.2 Å thick, with its lowest 45% of atoms held. It has narrow (110) terraces, between close-packed steps. In rev-vdW-DF2's tests of this slab with Cl, CO and an adatom, a finer k-mesh than the energies' moved an energy of adsorption by up to 0.02 eV (0.9%), a wider cell (where the site was the same) by 0.010 eV (0.5%), and more held layers by 0.007 eV (0.4%), where the percentages are of those energies' mean size.", "method": "Plane-wave PAW DFT in our DFT code. rev-vdW-DF2 made the structures and vibrations, from starts that learned potentials proposed, and r²SCAN+rVV10, optB88-vdW and RPBE are single points on those structures. optB88-vdW is close kin to rev-vdW-DF2, so their agreement shows little. RPBE has no dispersion, so it binds large fragments too weakly, to the slab and to each other. A star marks what is adsorbed. Energies are electronic, with no zero-point energy unless they say so. PET-MAD ran with D3 dispersion. The slab is Mo66, with its lowest 30 atoms held, in a cell of 1.11 nm² by 27.5 Å, with a dipole correction. Its k-mesh is 2×2 shifted for structures and 3×3 for energies, which are extrapolated from a Gaussian smearing of 0.2 eV. Each energy had a search for lower electronic states. rev-vdW-DF2's also tested for a magnet, and the other methods have spin only where it found one. In a bond or a structure the slab's atoms are marked (s) and the layer's (l), and z is from the slab's highest atom under the layer alone. Atoms count as bonded within 1.22 times the sum of their covalent radii plus 0.1 Å, and hollows of different stacking aren't told apart. Wavenumbers are with the slab held still, so by the reduced mass the stretch of a bond to one of its atoms is too low, by up to about half where that atom is much the lighter. The layer is held still too, so the stretch of a heavy atom's bond to one of its light atoms can be several times too low. The layer's copies are spectators, and whatever the equation names is added to them. Every structure has that same count, which stay whole on the slab but are arranged anew, and its energy is taken against the layer alone, as its own search arranged it, which needn't be the lowest way. What is added can squeeze the spectators into the rest of a small cell, which can cost more than on a wide face at this coverage. Only a metal atom that is added, bare or in a complex, may bond to spectators, and not if one of its ligands is their like. Any other bond to one counts as another species, and so as another step. Whether such a layer would form, or last at a process's temperature, isn't tested here.", "the_layer_alone_in_rev-vdW-DF2": {"copies_by_their_bonds": {"N to 3 Mo": 12}}, "known_errors": ["Against 9 binding energies of H, O and small molecules on Ru, Rh and Ir, derived from measurements, the mean absolute error was 0.33 eV (29% of the mean size) in rev-vdW-DF2, 0.49 (43%) in r²SCAN+rVV10, 0.33 (29%) in optB88-vdW and 0.29 (25%) in RPBE. In rev-vdW-DF2, all of them were too strong. RPBE's error is mostly that of NH₃ and two alkanes, which it binds too weakly or not at all. In rev-vdW-DF2, 7 differences between them of over 0.2 eV (0.61 on average) were 25% off, and 100% had the right sign. So rev-vdW-DF2 missed our pass mark (0.2 eV and 25%, with differences under 50% off and 85% right in sign). Trends between faces are barely tested. No measured case had a halogen, a precursor or a large ligand, or was on Mo or a compound.", "In all 26 whole reactions that were checked against tabulated enthalpies (of metal halides, carbonyls and RuO₄), all four methods put the way from the gaseous precursor to the film too far uphill, by a mean 1.6 to 1.9 eV a molecule (47% to 57% of the mean size). Their spread doesn't show this error, and how it's shared among the steps is unknown.", "That check is of clean faces. Among spectators only two values were checked, water's binding among O on Ru and CO's barrier to burning among O on Rh (with 0.44 of a layer, against the measured 0.5), and the mean absolute error was 0.18 eV (20% of the mean size) in rev-vdW-DF2, 0.33 (37%) in r²SCAN+rVV10, 0.18 (21%) in optB88-vdW and 0.27 (30%) in RPBE. These are too few for a pass.", "A lower arrangement may exist. A fragment that is no step's reactant has seldom had such a start.", "Of 161 random states and tops on covered faces, a search twice as long from another seed found one lower by over 0.1 eV for 29 (18%), by 1.12 eV at most, and only a higher one for 25. It found one for 1 of the 2 that had none.", "In 14 random cases with no spin in the narrower cells, VASP's r²SCAN+rVV10 gave the saddles' heights over their two ends within 0.008 eV of this program's on average (1.0% of their mean size), and 0.04 eV at worst."], "search": "The learned potential PET-MAD relaxed 56 starts, and then 32 changes to the lowest. The starts brought the free molecule down onto the layer or into a hole in it, or took its poses from the clean face, so a lower form may lie behind a barrier. Some were set aside, as two spectators came within bonding distance (11 starts); it broke up (3 starts). Another learned potential relaxed the lowest again. DFT relaxed 7 of the proposed structures.", "reaction": "MoOCl4(g) → MoOCl4*", "its_energy_eV": {"covered": {"rev-vdW-DF2": -3.89, "r²SCAN+rVV10": -4.63, "optB88-vdW": -3.84, "RPBE": -1.64, "range": "2.99 eV, 85% of their mean size (0.79 eV without RPBE)", "signs": "agree"}, "clean": {"rev-vdW-DF2": -6.87, "r²SCAN+rVV10": -7.59, "optB88-vdW": -6.79, "RPBE": -4.65}}, "rise_from_the_clean_face_eV": {"rev-vdW-DF2": 2.98, "r²SCAN+rVV10": 2.96, "optB88-vdW": 2.95, "RPBE": 3.01, "range": "0.06 eV, 2% of their mean size (0.03 eV without RPBE)", "signs": "agree"}, "entrance": "PET-MAD pressed the molecule through the layer onto the slab and lifted it off in several ways, and DFT relaxed only the highest point of the lowest one or two, with the height of its centre held and springs that keep its bonds from stretching far, which can raise it. A point whose layer then moved by over 0.8 Å is passed over, so the easiest way in may be lower. It lay 2.9 Å from the slab, and at -2.27 eV against the free molecule in rev-vdW-DF2. So no clear barrier over the gas was seen, but the potential may hide one further in. In rev-vdW-DF2 it takes 0.7 eV/Å to hold it there, so it's on a steep slope, and the top lies elsewhere.", "in_rev-vdW-DF2": {"bonded": "Mo to 3 Mo; Cl to 2 Mo; Cl to 1 Mo; O to 3 Mo", "bonded_on_the_clean_face": "Mo to 4 Mo; Cl to 2 Mo (×3); O to 3 Mo", "bonds_to_the_slab_Å": {"Mo1–Mo(s)": [2.62, 2.65, 3.17], "Cl2–Mo(s)": [2.5, 2.62], "Cl4–Mo(s)": [2.52], "O6–Mo(s)": [2.06, 2.13, 2.14]}, "own_bonds_Å": {"Mo1–Cl2": 2.69, "Mo1–Cl3": 2.39, "Mo1–Cl4": 2.51, "Mo1–Cl5": 2.37, "Mo1–O6": 2.03}, "bader_charge_e": -2.0, "bader_charges_e": {"Mo1": 1.33, "Cl2": -0.55, "Cl3": -0.57, "Cl4": -0.57, "Cl5": -0.54, "O6": -1.1}, "work_function_eV": {"the_layer_alone": 2.74, "with_it": 4.93}, "moment_of_the_cell_μB": 0.48, "wavenumbers_cm-1": "54 74 84 97 103 121 145 158 163 185 190 249 252 288 320 418 483 515", "to_the_nearest_spectators_Å": ["Cl3–H(l) 2.34", "Cl3–H(l) 2.40", "Cl4–H(l) 2.46"], "structure_Å": "Mo1 0.00 0.00 1.96; Cl2 -0.60 2.62 2.03; Cl3 -0.58 -2.27 2.44; Cl4 2.43 0.21 2.55; Cl5 -0.30 0.34 4.29; O6 -1.53 0.19 0.63; Mo(s) -0.85 -0.96 -0.94; Mo(s) 1.91 -0.41 0.17; Mo(s) -0.08 1.54 -0.17; Mo(s) -2.12 3.48 0.08; Mo(s) -2.90 0.90 -0.85; H(l) -0.53 -3.94 0.80; H(l) -2.28 -2.13 0.76; H(l) 3.50 1.58 0.81"}, "doubts": ["Some of these results are doubtful; see the notes after them."], "notes_on_the_results": {"doubts": ["MoOCl4* has a pose 0.86 eV lower in rev-vdW-DF2 that counts as broken, though its Mo–Cl distance is only 3.21 Å, so its energy depends on where a bond is taken to end.", "In rev-vdW-DF2 1 of 7 starts of MoOCl4* didn't stay as they were. The lowest of those became MoOCl3* + Cl*, 0.86 eV below the given state, which may be short-lived.", "On PET-MAD 50 of 64 starts of MoOCl4* on the clean face broke up, so it may split as it lands. Its state is only the lowest that stayed whole."]}, "run_times": ["a search for a fragment's layers with the learned potential PET-MAD (114 atoms): 2,376 s on 16 vCPUs (AMD EPYC).", "anneals by molecular dynamics, and relaxations with a learned potential, and not DFT (90 atoms): 129 s on one shared H100.", "relaxations with a learned potential, and not DFT, 2 runs (90 to 96 atoms): 1 to 4 s each on one shared H100.", "rev-vdW-DF2 relaxation of a slab in our DFT code, 10 runs (90 to 96 atoms): 110 to 1,279 s each on 16 vCPUs (AMD EPYC, Intel Xeon).", "rev-vdW-DF2 single point on a slab in our DFT code, with a search for lower electronic states, 5 runs (90 to 96 atoms): 23 to 878 s each on 16 vCPUs (AMD EPYC).", "a search for a fragment's poses with the learned potential PET-MAD (72 atoms): 441 s on 16 vCPUs (AMD EPYC).", "a search for a fragment's poses among spectators with the learned potential PET-MAD (96 atoms): 1,340 s on 16 vCPUs (Intel Xeon).", "r²SCAN+rVV10 single point on a slab in our DFT code, with a search for lower electronic states, 3 runs (90 to 96 atoms): 151 to 3,946 s each on 16 vCPUs (AMD EPYC, Intel Xeon).", "optB88-vdW single point on a slab in our DFT code, with a search for lower electronic states, 3 runs (90 to 96 atoms): 231 to 780 s each on 16 vCPUs (AMD EPYC, Intel Xeon).", "RPBE single point on a slab in our DFT code, with a search for lower electronic states, 3 runs (90 to 96 atoms): 81 to 373 s each on 16 vCPUs (AMD EPYC, Intel Xeon).", "rev-vdW-DF2 force constants of an adsorbate by finite differences in our DFT code (96 atoms): 1,048 s on 16 vCPUs (AMD EPYC).", "rev-vdW-DF2 relaxation with a molecule's height held in our DFT code, with the learned potential PET-MAD choosing the steps, 2 runs (96 atoms): 412 to 1,063 s each on 16 vCPUs (AMD EPYC, Intel Xeon)."]}